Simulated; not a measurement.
{"formula": "LaVO4", "space_group": "P2_1/c", "property": "relaxed structure and ground state", "method": {"name": "RPBE", "program": "dft", "in_general": "The crystal is relaxed with density functional theory in a plane-wave PAW code, using RPBE, a GGA functional, with spin. DFT starts from a learned potential's guess (PET-MAD or PET-OMat) where that lies near the starting structure, and from the starting structure too where the guess goes far. A few collinear magnetic orders are tried wherever a moment survives, and the relaxation keeps the starting symmetry unless such an order lowers it. All this is at 0 K, for perfectly ordered crystals, without zero-point energy, spin–orbit coupling, a Hubbard U or long-range dispersion forces."}, "values": {"volume_Å3_per_atom": 14.77, "density_g_per_cm3": 4.75, "formation_energy_eV_per_atom": -2.886, "band_gap_eV": 3.45, "least_direct_gap_eV": 3.51, "magnetic_order": "none"}, "structure": {"cell": {"a": 6.826, "b": 7.413, "c": 8.585, "beta": 125.3}, "sites": [["La", "4e", 0.186, 0.1525, 0.2824], ["V", "4e", 0.3114, 0.6616, 0.1993], ["O", "4e", 0.1179, 0.6567, 0.6166], ["O", "4e", 0.1734, 0.0027, 0.7501], ["O", "4e", 0.3487, 0.5993, 0.0254], ["O", "4e", 0.3962, 0.2141, 0.1181]], "relaxed_in": "RPBE", "starting_structure": "a measured one from the Crystallography Open Database", "before_relaxation": {"space_group": "P2_1/c", "cell": {"a": 6.725, "b": 7.283, "c": 8.399, "beta": 125.8}, "sites": [["La", "4e", 0.1726, 0.1572, 0.2762], ["V", "4e", 0.3143, 0.6648, 0.1992], ["O", "4e", 0.1102, 0.6564, 0.6143], ["O", "4e", 0.1829, 0.0021, 0.7554], ["O", "4e", 0.3413, 0.605, 0.0171], ["O", "4e", 0.3902, 0.2205, 0.1179]]}}, "measured": ["Measured at an unlisted temperature: a = 6.725 Å, b = 7.283 Å, c = 8.399 Å and β = 125.80° (Journal of Applied Crystallography, 2010; COD 2300278). The relaxed volume is 6.3% larger. In the measured cell, the relaxed fractional coordinates put every atom within 0.09 Å of its measured place."], "notes_on_the_results": {"notes": ["Relaxed LaVO₄: space group P2_1/c, 24 atoms in the primitive cell, 14.77 Å³ per atom, 4.75 g/cm³", "Neighbours: La has 9 O at 2.53 to 3.02 Å [1 more O at 3.54 Å]. V has 4 O (1 at 1.72, 2 at 1.73 and 1 at 1.74 Å) [VO₄ tetrahedron, angles 100 to 116°]. O1 has 1 V at 1.73 Å and 3 La (1 at 2.59, 1 at 2.80 and 1 at 3.02 Å). O2 has 1 V at 1.74 Å and 2 La at 2.57 Å. O3 has 1 V at 1.72 Å and 2 La at 2.53 and 2.63 Å. O4 has 1 V at 1.73 Å and 2 La at 2.56 and 2.57 Å. The shortest La–V distance is 3.34 Å.", "Formation energy: −2.886 eV per atom, from double hcp La (space group P6_3/mmc), bcc V (space group Im-3m) and O₂ molecules.", "Magnetism: no moments survive from a start with parallel spins.", "Band gap (RPBE): 3.45 eV, indirect, from the zone-boundary point k = (0.5, 0, 0) to a point near k = (0.5, 0.34, 0). At their nearest, the two edges' k-points lie 0.29 Å⁻¹ apart. The least direct gap is 3.51 eV, at a point near k = (0.33, 0.06, −0.71). Here k is in the reciprocal axes of the conventional cell."]}, "run_times": {"this_calculation": ["The learned potential PET-OMat, first guess at the structure, which DFT may not use (24 atoms): 13 s on 4 vCPUs (AMD EPYC).", "RPBE single point (24 atoms, 36 k-points, spin-polarised): 23 s on 4 vCPUs (AMD EPYC).", "RPBE single point (24 atoms, 120 k-points): 15 s on 16 vCPUs (AMD EPYC).", "RPBE relaxation (24 atoms, 36 k-points, 8 steps): 17 s on 16 vCPUs (AMD EPYC).", "RPBE single point with band energies (24 atoms, 30 k-points, bands at 88 k-points): 7 s on 16 vCPUs (AMD EPYC).", "RPBE single point with band energies (24 atoms, 30 k-points, bands at 35 k-points): 17 s on 4 vCPUs (AMD EPYC).", "Together these used 14 vCPU-minutes."]}}